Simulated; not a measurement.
{"compound": "Fe(C11H16N)2", "formula": "C22H32FeN2", "g_per_mol": 380.4, "ligands_with_charges_guessed_from_their_bond_lengths": {"C11H16N": "bound by 5 C"}, "crystal": "The start is a measured structure (at 100 K, 2005, doi:10.1021/om050367i; COD 4061578). As it's used here, it's in P2_12_12 and is made of molecules, with 2 C22H32FeN2 in a primitive cell.", "method": "Plane-wave PAW DFT in VASP 6.6.1, at 520 eV, without spin–orbit coupling. rev-vdW-DF2 relaxed the crystal, with its cell and in its starting symmetry unless a mode at Γ proved clearly unstable, and the free molecule. r²SCAN-D4, r²SCAN+rVV10 and, in all but the dearest crystals, PBE0-D4 are single points on those structures. The compound is taken to stay this crystal and to evaporate whole: melting, other crystal forms, the loss of a ligand and decomposition weren't calculated, so a value doesn't show that it can be sublimed. Each molecule is in a cube that keeps it over 9 Å from its images, with a dipole correction. The crystal's k-mesh is 3×2×2 for its energies, in a primitive cell of 6.7×10.2×13.7 Å, and repeats over at least 10.5 Å for its relaxation. PBE0's exact exchange is cut off at 7 Å in both phases. No larger or smaller molecule was tried in the vapour. Every method shares rev-vdW-DF2's harmonic vibrations. The crystal has no thermal expansion or disorder, which overstates the entropy of sublimation and the pressure. The gas is ideal, with one conformer and any mirror image. Above its melting point the real pressure is the liquid's, which is lower. The vibrations come from finite differences, of 0.007 Å in the gas and 0.007 Å in the crystal, in a cell of 228 atoms at one k-point, with Phonopy and no dipole–dipole correction. Imaginary modes count as real, and none as under 8 cm⁻¹. By our own approximation, each group that can turn has a weak further spring, so that its entropy tends to a free rotor's and doesn't grow without limit.", "known_errors": ["In a check against measurements, rev-vdW-DF2 met our marks for enthalpies and temperatures, but missed our mark for changes between like compounds. They're mostly halides, carbonyls, cyclopentadienyls and β-diketonates, with no amide or alkoxide. Some vibrations, single points and gases' shapes were redone after its first scores.", "On 69 measured crystals the enthalpy's mean error was 13% in rev-vdW-DF2, 13% in r²SCAN-D4, 19% in r²SCAN+rVV10 and 11% in PBE0-D4, with biases of +8%, +3%, +17% and +3%. Part of that is the measurements', as two of one compound differ by 13% on average, in the 39 that have several. In rev-vdW-DF2 the change between 92 like pairs was off by 14 kJ/mol (81% of its mean size), with the right sign in 40 of the 53 changes of 10 kJ/mol or more.", "On 29, the kelvins at which a measured pressure is reached were off by 8%, 12%, 8% and 12%, in that order of methods, and the pressures by a mean 1.0, 1.6, 1.0 and 1.7 powers of ten. For the 16 metal-organics, hypothetical packings included, log10 of the calculated pressure over the measured one averaged +1.2, +1.9, +0.1 and +2.4, and 9 M(acac)3's entropies of sublimation were 12 to 20% too high, which r²SCAN+rVV10's high enthalpies offset.", "Hypothetical packings were off by 24% in 25 enthalpies and 15% in 6 temperatures, in rev-vdW-DF2. The worst temperature, ZrBr4's, was off by -44%.", "A second DFT program, our DFT code, repeated 44 early crystals' static energies on the same structures. It differed by a mean 1.5% in r²SCAN+rVV10, but was always lower in rev-vdW-DF2: by 4 to 7% for compounds with carbon, and by up to 18% for halides.", "In small crystals, 680 eV (six tested) or finer grids (five) moved the static energies by 0.6% at most. Another 3 Å on the least vacuum and the mesh's least repeat (eleven) moved them by up to 0.3%, or 2% in SbI3. A larger cell for the vibrations moved six crystals' entropies by up to 1.6%, and their lowest optical modes by up to 7%, but in 39 whose first cell had forces of over 0.04 eV/Å it moved the entropy by up to 6%, and in 17 of those a low mode by 10 to 58%. ", "For a random 30 early molecules of over 35 atoms, a longer search of the gas's shapes, from another seed, gained at most 0.6 kJ/mol (0.3% of the static energy). "], "spin": {"net_unpaired_electrons": "0", "about": "No other spin of the crystal's own molecule was calculated."}, "sublimation": [{"change": "Fe(C11H16N)2, crystal → Fe(C11H16N)2, gas", "static_energy_kJ_per_mol": {"rev-vdW-DF2": 136.2, "r²SCAN-D4": 118.8, "r²SCAN+rVV10": 140.7, "PBE0-D4": 110.6, "range": "30.1 kJ/mol, 24% of their mean size"}, "enthalpy_at_298_K_kJ_per_mol": {"rev-vdW-DF2": 132.7, "r²SCAN-D4": 115.3, "r²SCAN+rVV10": 137.2, "PBE0-D4": 107.2, "range": "30.0 kJ/mol, 24% of their mean size"}, "entropy_at_298_K_and_1_bar_J_per_mol_K": 230, "zero_point_change_kJ_per_mol": -1.9}], "vapour_pressure_over_the_crystal": {"°C": [25, 150, 200, 250], "log10_Pa": {"r²SCAN-D4": [-3.2, 2.8, 4.2, 5.4], "r²SCAN+rVV10": [-7.0, 0.1, 1.8, 3.2], "PBE0-D4": [-1.7, 3.8, 5.1]}, "K_at_which_it_is_133_Pa_(1_Torr)": {"rev-vdW-DF2": 467, "r²SCAN-D4": 405, "r²SCAN+rVV10": 483, "PBE0-D4": 376, "range": "107 K, 25% of their mean size"}}, "parts_of_the_first_static_energy_kJ_per_mol": {"parting_the_rigid_molecules_in_rev-vdW-DF2": 143.2, "their_relaxing_in_the_gas_in_rev-vdW-DF2": -7.1, "the_D4_term_of_r²SCAN-D4": 83.3, "the_D4_term_of_PBE0-D4": 130.5}, "in_rev-vdW-DF2": {"mean_bonds_Å": {"measured": {"Fe–C": 2.058}, "relaxed_crystal": {"Fe–C": 2.049}, "gas": {"Fe–C": 2.051}}, "crystal": {"density_g_per_cm3": 1.337, "short_contacts_between_molecules_Å": {"H···H": 2.17, "C···H": 2.8, "C···C": 3.5}, "lowest_optical_modes_at_Γ_cm-1": "27 31 32 40 41 46 48 55 60 63 69 70", "space_group": "P2_12_12", "hall_symbol": "P 2 2ab", "cell_Å_and_degrees": [10.248, 13.71, 6.726, 90.0, 90.0, 90.0], "fractional_sites": "Fe 0.5000 0.0000 0.3071; N 0.5290 0.2267 0.1833; C 0.5711 0.3519 0.4427; C 0.3853 0.1856 0.8905; C 0.3897 0.3634 0.1864; C 0.4599 0.3562 0.9855; C 0.4687 0.2956 0.3234; C 0.4969 0.2478 0.9751; C 0.6931 0.9908 0.2545; C 0.6681 0.0199 0.4557; C 0.6354 0.0630 0.1260; C 0.5967 0.1100 0.4511; C 0.5817 0.1399 0.2471; H 0.5239 0.4000 0.5527; H 0.6294 0.3975 0.3411; H 0.6389 0.3030 0.5215; H 0.2937 0.1989 0.9721; H 0.3678 0.2048 0.7336; H 0.4079 0.1072 0.8994; H 0.2887 0.3367 0.1725; H 0.3849 0.4382 0.2450; H 0.5487 0.4018 0.9854; H 0.3980 0.3791 0.8603; H 0.4028 0.2559 0.4264; H 0.5853 0.2366 0.8830; H 0.7453 0.9257 0.2069; H 0.6955 0.9801 0.5893; H 0.6354 0.0613 0.9641; H 0.5611 0.1494 0.5805"}, "gas": {"Fe(C11H16N)2": {"search": "The learned potential OrbMol-v2 relaxed 48 shaken starts, with any groups turned, and no other isomer tried. DFT relaxed the shape that it has in the crystal's start, and the potential's lowest. The second ended lower, by 3.8 kJ/mol. One ring was then turned halfway to its next atom and it was relaxed again, which gained under 0.3 kJ/mol, if anything.", "ligand_atoms_at_bonding_distance": "Fe has 10 C", "dipole_D": 2.71, "symmetry_within_0.3_Å": {"symmetry_number": 2, "is_chiral": true}, "lowest_modes_cm-1": "21 39 45 69 87 91 93 110 129 148 151 179", "structure_Å": "Fe 0.363 1.276 -0.862; N 1.996 -0.354 1.377; N -2.262 -0.579 -0.746; C 2.586 -2.755 1.070; C 1.225 1.390 3.024; C -3.601 -0.812 1.342; C -1.338 -1.788 -2.755; C 1.424 -1.800 3.134; C 2.444 -0.764 3.628; C -2.724 -2.769 -0.044; C -3.377 -2.515 -1.412; C 1.570 -1.738 1.604; C 2.302 0.378 2.609; C -2.449 -1.351 0.485; C -2.572 -1.329 -1.966; C 2.175 1.751 -1.619; C 1.693 0.519 -2.167; C -0.893 2.754 -1.427; C -0.781 2.688 -0.001; C 2.283 1.590 -0.197; C 1.502 -0.404 -1.082; C -1.406 1.496 -1.889; C -1.223 1.385 0.419; C 1.923 0.238 0.137; C -1.667 0.662 -0.745; H 2.189 -3.780 1.162; H 3.528 -2.695 1.639; H 2.819 -2.569 0.013; H 0.287 0.878 3.294; H 1.568 1.963 3.900; H 1.003 2.094 2.211; H -3.647 -1.348 2.304; H -4.563 -0.945 0.822; H -3.476 0.260 1.548; H -0.755 -2.526 -2.180; H -1.652 -2.259 -3.700; H -0.675 -0.944 -2.988; H 0.404 -1.505 3.431; H 1.608 -2.811 3.527; H 3.463 -1.182 3.591; H 2.254 -0.427 4.658; H -1.777 -3.319 -0.170; H -3.361 -3.350 0.638; H -4.434 -2.231 -1.283; H -3.340 -3.389 -2.078; H 0.593 -1.912 1.110; H 3.260 0.916 2.479; H -1.515 -1.331 1.083; H -3.198 -0.699 -2.626; H 2.408 2.657 -2.175; H 1.504 0.315 -3.220; H -0.628 3.601 -2.056; H -0.424 3.482 0.654; H 2.608 2.356 0.504; H 1.143 -1.427 -1.171; H -1.588 1.230 -2.928; H -1.257 1.024 1.444"}}}, "run_times": ["r²SCAN single point on a molecule, to choose its spin, in VASP (57 atoms): 82 s on 16 vCPUs (AMD EPYC).", "rev-vdW-DF2 relaxation of a crystal and its cell in VASP (114 atoms): 439 s on 16 vCPUs (AMD EPYC).", "rev-vdW-DF2 force constants of a crystal by finite differences in VASP, 4 runs (228 atoms): 3,288 to 4,541 s each on 32 vCPUs (AMD EPYC).", "phonons and free energies from the force constants, in Phonopy (114 atoms): 4 s on 4 vCPUs (AMD EPYC).", "single points on a crystal, up to r²SCAN+rVV10, in VASP (114 atoms): 406 s on 16 vCPUs (AMD EPYC).", "single points on a crystal, up to PBE0, in VASP (114 atoms): 3,150 s on 32 vCPUs (Intel Xeon).", "rev-vdW-DF2 single point on a molecule in its crystal's shape, in VASP (57 atoms): 201 s on 16 vCPUs (AMD EPYC).", "a search of a molecule's shapes, with the learned potential OrbMol-v2 (57 atoms): 605 s on 8 vCPUs (AMD EPYC).", "rev-vdW-DF2 relaxation of a molecule in VASP, 3 runs (57 atoms): 1,424 to 2,739 s each on 16 vCPUs (AMD EPYC, Intel Xeon).", "rev-vdW-DF2 force constants of a molecule by finite differences in VASP, 6 runs (57 atoms): 1,376 to 2,241 s each on 16 vCPUs (AMD EPYC).", "single points on a molecule, up to r²SCAN+rVV10, in VASP (57 atoms): 589 s on 16 vCPUs (AMD EPYC).", "single points on a molecule, up to PBE0, in VASP (57 atoms): 518 s on 16 vCPUs (AMD EPYC)."]}